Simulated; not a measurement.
{"material": "amorphous Si₀.₈In₀.₂O₁.₉ on Si", "family": "amorphous insulators on silicon, germanium and other cubic channels", "design": {"channel": "Si", "host": "Si", "guest": "In", "share": 0.2, "nitrogen": 0}, "what": "one cell of amorphous Si₀.₈In₀.₂O₁.₉", "formula": "In8O76Si32", "method": "Quenched from the melt with the learned potential PET-MAD, which also gave the vibrations, and relaxed with its cell in r²SCAN (our DFT code). The gap with vibrations is from one snapshot, so its difference from the gap at rest is noisy. A gap is at Γ. It passes over one filled level for every 20 anions, and up to as many empty ones that are spread over fewer than ten atoms. The optical permittivity is from r²SCAN in VASP.", "check_against_measurements": {"summary": "This method failed its check, against internal photoemission from one group on 12 channels and photoemission from seven groups on silicon. Between channels, a change in the insulator's conduction edge over the channel's valence edge was 0.68 eV off (root mean square), where 0.5 was allowed and predicting no change gives 0.70. A change of insulator was 0.69 eV off for electrons, against 0.64, and 0.87 for holes, against 0.92. Without silica, both were about twice as far off as predicting no change. Against internal photoemission, the conduction edges of insulators other than silica lay 0.5 eV too low on silicon, on average, and 0.5 eV too high on germanium. Barriers for holes were 0.7 eV too high on average, and Al₂O₃'s and HfO₂'s on silicon 0.9 to 2.3 eV too high. Nine of the alloy channels weren't compared, SiGe among them. The channel's gap, which the barrier for electrons subtracts, is unchecked, as are the density, the permittivity and the bonds.", "properties": {}}, "caveats": ["By our own rule, a cell is partly crystallised if its cations' strongest Bragg peak is over half a perfect crystal's. Glassy ones have 0.15 to 0.4 of it, and some lie between.", "The hybrid's gaps of these glasses can miss those of real films by about 2 eV either way. Silica's is 9.9 eV against a measured 8.9 (Afanas'ev and Stesmans, 2000)."], "quench_ps": 13.8, "partly_crystallised": false, "density_g_cm3": 3.037, "optical_permittivity_zz": 2.44, "gap_ev": {"r2scan": 2.941, "hse06": 4.067, "dielectric_dependent_pbe0": 6.485, "dielectric_dependent_pbe0_with_vibrations": 6.6}, "cations": {"In": {"anions_around": 4.625, "median_bond_angstrom": 2.122}, "Si": {"anions_around": 4.031, "median_bond_angstrom": 1.623}}, "largest_force_left_ev_angstrom": 0.037, "structure_from_learned_potential": {"lattice_angstrom": [[11.858, 0.0, 0.0], [0.0, 11.858, 0.0], [0.0, 0.0, 11.858]], "sites_fractional": [["O", 0.13, 0.8284, 0.8111], ["In", 0.5158, 0.9839, 0.2395], ["O", 0.5089, 0.5956, 0.8056], ["O", 0.6651, 0.3102, 0.8876], ["Si", 0.2147, 0.4398, 0.8153], ["O", 0.1694, 0.9479, 0.992], ["Si", 0.7414, 0.9348, 0.2035], ["O", 0.9362, 0.1298, 0.6806], ["Si", 0.5297, 0.4664, 0.0773], ["O", 0.636, 0.1369, 0.0199], ["O", 0.3138, 0.9622, 0.8063], ["Si", 0.9102, 0.5797, 0.0329], ["O", 0.2992, 0.0336, 0.1378], ["Si", 0.8724, 0.2156, 0.7676], ["O", 0.8534, 0.1508, 0.8813], ["O", 0.7681, 0.2504, 0.6887], ["Si", 0.0465, 0.798, 0.7073], ["Si", 0.5998, 0.1931, 0.902], ["O", 0.5905, 0.2135, 0.5854], ["Si", 0.1319, 0.5131, 0.1317], ["O", 0.1621, 0.9819, 0.4077], ["O", 0.2981, 0.1552, 0.4697], ["O", 0.3224, 0.7291, 0.197], ["O", 0.7757, 0.5704, 0.7731], ["O", 0.4625, 0.5625, 0.1491], ["Si", 0.0426, 0.0482, 0.685], ["O", 0.3366, 0.7356, 0.7661], ["O", 0.9591, 0.4478, 0.3421], ["Si", 0.0463, 0.9513, 0.3395], ["O", 0.1273, 0.0984, 0.592], ["O", 0.6049, 0.4129, 0.6856], ["Si", 0.0933, 0.4496, 0.3615], ["O", 0.1359, 0.5213, 0.4796], ["O", 0.3389, 0.5681, 0.5785], ["O", 0.6084, 0.2859, 0.3516], ["O", 0.332, 0.2528, 0.0714], ["O", 0.7457, 0.4598, 0.3062], ["Si", 0.7876, 0.749, 0.3718], ["Si", 0.3566, 0.6341, 0.1027], ["O", 0.2719, 0.3275, 0.8691], ["O", 0.1188, 0.1469, 0.0936], ["Si", 0.3624, 0.7649, 0.3237], ["Si", 0.0423, 0.2612, 0.0866], ["O", 0.4462, 0.4186, 0.9773], ["In", 0.5018, 0.5394, 0.6407], ["In", 0.7903, 0.9972, 0.4577], ["Si", 0.6662, 0.401, 0.397], ["O", 0.8755, 0.6408, 0.374], ["O", 0.0129, 0.8205, 0.3636], ["O", 0.6684, 0.0026, 0.5961], ["O", 0.1935, 0.4297, 0.6804], ["In", 0.6471, 0.8227, 0.6391], ["O", 0.3033, 0.3633, 0.5028], ["O", 0.9452, 0.7171, 0.7447], ["Si", 0.589, 0.1002, 0.6624], ["In", 0.0966, 0.6983, 0.4364], ["O", 0.3916, 0.3308, 0.3252], ["O", 0.8961, 0.4602, 0.965], ["O", 0.0869, 0.9605, 0.2066], ["O", 0.8079, 0.8306, 0.2665], ["In", 0.8067, 0.1477, 0.0463], ["Si", 0.3781, 0.3021, 0.9518], ["O", 0.9187, 0.2454, 0.1363], ["Si", 0.385, 0.6435, 0.8499], ["Si", 0.1847, 0.9458, 0.8566], ["O", 0.5474, 0.3595, 0.1613], ["O", 0.2994, 0.5391, 0.8403], ["O", 0.8616, 0.6781, 0.9504], ["O", 0.2544, 0.5446, 0.0859], ["O", 0.9416, 0.0275, 0.3845], ["O", 0.2895, 0.9512, 0.5847], ["O", 0.6404, 0.5186, 0.0245], ["O", 0.0024, 0.9186, 0.655], ["Si", 0.5032, 0.2866, 0.2651], ["Si", 0.385, 0.9615, 0.6883], ["O", 0.2486, 0.1937, 0.2747], ["O", 0.4517, 0.6697, 0.364], ["O", 0.5749, 0.6751, 0.5524], ["O", 0.0925, 0.4719, 0.8647], ["O", 0.135, 0.545, 0.2694], ["Si", 0.1617, 0.0184, 0.1089], ["O", 0.7338, 0.3691, 0.5092], ["Si", 0.8609, 0.529, 0.2903], ["In", 0.3082, 0.7513, 0.5996], ["O", 0.4638, 0.1556, 0.2216], ["Si", 0.9867, 0.3897, 0.8888], ["O", 0.0382, 0.2825, 0.9527], ["Si", 0.8263, 0.6895, 0.8126], ["O", 0.1477, 0.3299, 0.3751], ["O", 0.7738, 0.8202, 0.49], ["O", 0.1237, 0.7352, 0.609], ["O", 0.4552, 0.0732, 0.6659], ["Si", 0.2445, 0.4666, 0.5615], ["O", 0.6683, 0.6859, 0.3481], ["O", 0.57, 0.4964, 0.432], ["Si", 0.2786, 0.2725, 0.3914], ["O", 0.624, 0.8961, 0.1446], ["O", 0.7384, 0.7894, 0.7785], ["O", 0.8592, 0.5696, 0.1609], ["O", 0.6247, 0.1087, 0.7928], ["Si", 0.5676, 0.6344, 0.4195], ["O", 0.9342, 0.3391, 0.7755], ["O", 0.4096, 0.8906, 0.3318], ["In", 0.6621, 0.4779, 0.8596], ["O", 0.6862, 0.0097, 0.3152], ["O", 0.4682, 0.8572, 0.6512], ["Si", 0.3266, 0.1632, 0.1722], ["O", 0.4617, 0.2114, 0.8964], ["O", 0.1031, 0.3792, 0.1342], ["O", 0.2657, 0.7491, 0.423], ["Si", 0.2217, 0.0504, 0.508], ["O", 0.1077, 0.0467, 0.8051], ["O", 0.0443, 0.5925, 0.0642], ["Si", 0.6754, 0.3151, 0.6203], ["O", 0.8306, 0.9999, 0.13], ["O", 0.3864, 0.6876, 0.9803]]}, "structure_after_r2scan": {"lattice_angstrom": [[11.96, 0.072, 0.114], [0.072, 11.848, -0.005], [0.114, -0.005, 11.705]], "sites_fractional": [["O", 0.12, 0.8374, 0.8075], ["In", 0.5293, 0.9824, 0.23], ["O", 0.5128, 0.609, 0.7971], ["O", 0.6562, 0.3124, 0.9033], ["Si", 0.2278, 0.4344, 0.8127], ["O", 0.1567, 0.962, 0.9876], ["Si", 0.7523, 0.9309, 0.2], ["O", 0.9147, 0.1284, 0.6759], ["Si", 0.529, 0.4623, 0.075], ["O", 0.6425, 0.1318, 0.0302], ["O", 0.3024, 0.9712, 0.8038], ["Si", 0.9115, 0.5758, 0.0282], ["O", 0.2937, 0.0333, 0.1333], ["Si", 0.8775, 0.2269, 0.7682], ["O", 0.858, 0.17, 0.8876], ["O", 0.7751, 0.2936, 0.7102], ["Si", 0.0401, 0.8015, 0.7035], ["Si", 0.6041, 0.1898, 0.9125], ["O", 0.6161, 0.2024, 0.5924], ["Si", 0.1275, 0.5194, 0.1335], ["O", 0.1624, 0.9863, 0.4052], ["O", 0.2914, 0.1654, 0.4796], ["O", 0.3221, 0.7276, 0.1981], ["O", 0.778, 0.5665, 0.7672], ["O", 0.4576, 0.5535, 0.1527], ["Si", 0.0262, 0.0511, 0.6772], ["O", 0.3251, 0.7371, 0.7741], ["O", 0.9578, 0.441, 0.3446], ["Si", 0.0467, 0.9505, 0.3423], ["O", 0.1092, 0.1039, 0.5829], ["O", 0.5899, 0.4076, 0.6869], ["Si", 0.0898, 0.4509, 0.3634], ["O", 0.1329, 0.5221, 0.4821], ["O", 0.3315, 0.5749, 0.5771], ["O", 0.6047, 0.2806, 0.352], ["O", 0.3271, 0.252, 0.0738], ["O", 0.7457, 0.4501, 0.3032], ["Si", 0.785, 0.742, 0.3675], ["Si", 0.3556, 0.6292, 0.1056], ["O", 0.2832, 0.3194, 0.8627], ["O", 0.1116, 0.1514, 0.1138], ["Si", 0.3666, 0.7689, 0.322], ["Si", 0.0399, 0.2671, 0.0967], ["O", 0.445, 0.4134, 0.9776], ["In", 0.4905, 0.5364, 0.6382], ["In", 0.791, 0.9874, 0.4607], ["Si", 0.6624, 0.3962, 0.3949], ["O", 0.8704, 0.633, 0.3698], ["O", 0.0142, 0.8205, 0.3705], ["O", 0.6681, 0.9897, 0.6029], ["O", 0.1975, 0.4251, 0.679], ["In", 0.6385, 0.8122, 0.6415], ["O", 0.3094, 0.3731, 0.496], ["O", 0.9425, 0.7178, 0.7427], ["Si", 0.5974, 0.092, 0.6714], ["In", 0.1069, 0.6981, 0.4297], ["O", 0.3918, 0.3295, 0.3171], ["O", 0.9073, 0.458, 0.9552], ["O", 0.0866, 0.9545, 0.207], ["O", 0.8139, 0.8238, 0.2625], ["In", 0.8111, 0.152, 0.0538], ["Si", 0.3815, 0.2956, 0.9537], ["O", 0.914, 0.2576, 0.1422], ["Si", 0.3872, 0.6446, 0.848], ["Si", 0.1723, 0.9558, 0.851], ["O", 0.5535, 0.3541, 0.1569], ["O", 0.3185, 0.5292, 0.8277], ["O", 0.8573, 0.6732, 0.9484], ["O", 0.251, 0.5452, 0.0886], ["O", 0.9407, 0.0262, 0.3883], ["O", 0.2867, 0.9664, 0.5845], ["O", 0.634, 0.5223, 0.0192], ["O", 0.9914, 0.9203, 0.6491], ["Si", 0.5045, 0.2821, 0.2607], ["Si", 0.3804, 0.9699, 0.6873], ["O", 0.2534, 0.1881, 0.2813], ["O", 0.4515, 0.6705, 0.3633], ["O", 0.5721, 0.6699, 0.5509], ["O", 0.11, 0.4691, 0.8721], ["O", 0.1258, 0.5539, 0.2736], ["Si", 0.1567, 0.0224, 0.1114], ["O", 0.7284, 0.3704, 0.5095], ["Si", 0.8595, 0.5195, 0.2887], ["In", 0.3036, 0.7579, 0.6048], ["O", 0.4649, 0.151, 0.217], ["Si", 0.0044, 0.3856, 0.8871], ["O", 0.0492, 0.2814, 0.9605], ["Si", 0.8237, 0.6863, 0.8098], ["O", 0.1519, 0.3344, 0.3728], ["O", 0.7689, 0.8117, 0.4879], ["O", 0.1224, 0.7405, 0.6063], ["O", 0.4632, 0.0741, 0.6766], ["Si", 0.2433, 0.4709, 0.5592], ["O", 0.6659, 0.6831, 0.3414], ["O", 0.5667, 0.4937, 0.4266], ["Si", 0.2806, 0.2764, 0.3911], ["O", 0.6395, 0.8935, 0.1354], ["O", 0.7338, 0.7853, 0.7792], ["O", 0.8593, 0.5566, 0.1565], ["O", 0.6369, 0.1086, 0.8002], ["Si", 0.5662, 0.632, 0.4156], ["O", 0.9679, 0.3301, 0.7689], ["O", 0.4196, 0.8917, 0.3222], ["In", 0.6621, 0.4762, 0.8538], ["O", 0.6918, 0.003, 0.314], ["O", 0.4572, 0.8588, 0.6493], ["Si", 0.3272, 0.1589, 0.1731], ["O", 0.4665, 0.1993, 0.9077], ["O", 0.0979, 0.3862, 0.1429], ["O", 0.2697, 0.7599, 0.4237], ["Si", 0.214, 0.0589, 0.5069], ["O", 0.0928, 0.0533, 0.7965], ["O", 0.0422, 0.5969, 0.062], ["Si", 0.6771, 0.3182, 0.6261], ["O", 0.842, 0.0012, 0.1309], ["O", 0.3879, 0.6806, 0.9817]]}, "run_times": ["r²SCAN and HSE06 on the channel's crystal in our DFT code (8 atoms): 26 s on 16 vCPUs (Intel Xeon).", "melt, quench and vibrations of the glass with PET-MAD, 6 runs (116 atoms): 4,463 to 4,695 s each on 4 vCPUs (AMD EPYC).", "r²SCAN relaxation of the glass in our DFT code, 6 runs (116 atoms): 132 to 743 s each on 16 vCPUs (AMD EPYC, Intel Xeon).", "levels of the glass in our DFT code, once with HSE06 and twice with dielectric-dependent PBE0, 6 runs (116 atoms): 223 to 407 s each on 16 vCPUs (AMD EPYC).", "melt and quench of the insulator on the channel with PET-MAD, 10 runs (220 atoms): 550 to 1,349 s each on 16 vCPUs (AMD EPYC, Intel Xeon).", "r²SCAN relaxation of the stack in our DFT code, 10 runs (220 atoms): 84 to 249 s each on 16 vCPUs (AMD EPYC, Intel Xeon)."]}